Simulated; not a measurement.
{"formula": "Ge3As2Se6", "space_group": "R-3m", "property": "refractive index and optical absorption", "method": {"name": "r²SCAN+rVV10 by independent particles, moved to HSE06's gap, without excitons, local fields, phonons or spin–orbit coupling", "program": "dft", "known_error": "In our tests on 54 crystals with direct gaps over 1.2 eV, it missed the refractive index measured below the gap by 3% on average, while Abbe numbers were about a quarter too high, and absorption near the edge was often only half the measured."}, "notes": ["Local fields would lower the index and the absorption most for light polarised perpendicular to its layers. In our tests on four layered semiconductors, that index less the one within the layers was 0.2 to 0.6 too high, so a large birefringence may be half the real one, and a small one many times too small or of the wrong sign.", "Coordinates of k are in the reciprocal axes of the conventional cell."], "caution": "The crystal's structure or ground state is in some doubt; see the notes after the results.", "values": {"refractive_index_at_long_wavelengths": 6.37, "electronic_permittivity": 40.6, "refractive_index_at_589_nm": 5.61, "refractive_index_at_589_nm_by_polarisation": {"across c": 5.11, "along c": 6.54}, "birefringence_at_long_wavelengths": 0.67, "birefringence_at_589_nm": 1.431, "abbe_number": null, "onset_of_direct_absorption_at_1_per_μm_eV": 0.59, "onset_above_band_gap_eV": 0.02, "onset_of_direct_absorption_at_10_per_μm_eV": 1.02, "direct_absorption_at_589_nm_per_μm": 100, "efficiency_of_an_ideal_solar_cell_0.5_μm_thick_by_direct_absorption_percent": 17.5}, "structure": {"cell": {"a": 3.868, "c": 57.085}, "sites": [["Ge", "3a", 0, 0, 0], ["Ge", "6c", 0, 0, 0.2751], ["As", "6c", 0, 0, 0.4504], ["Se", "6c", 0, 0, 0.0863], ["Se", "6c", 0, 0, 0.1919], ["Se", "6c", 0, 0, 0.3621]], "relaxed_in": "r²SCAN+rVV10", "starting_structure": "a calculated one from the Alexandria database"}, "ground_state": {"method": "r²SCAN+rVV10", "program": "dft", "energy_above_hull_meV_per_atom": 112, "magnetic_order": "none"}, "notes_on_the_results": {"notes": ["Every transition is moved up by 0.16 eV, which makes the least direct gap 0.59 eV, as in HSE06. The band gap in HSE06 is 0.57 eV, and without phonons nothing is absorbed between the two.", "The transition across r²SCAN+rVV10's least direct gap, at a point near k = (0.06, 0, 0.44), is allowed: its Kane energy 2|p|²/m is 2.96 eV, as a mean over polarisations (4.3 across c and 0.33 along c).", "The polarisations' onsets lie close together: their spread, from where one reaches 1 per μm to where all do, is 0.07 eV.", "Up to 8 eV, the mean ε₂, smoothed, has a peak of 55 at 2.1 eV.", "Light of 589 nm lies above the direct gap, so the index there is the real part of a complex one, which we haven't tested and which can change fast with the wavelength. The mean index doesn't rise from 656 nm to 486, where it is 6.11 and 3.91, so it has no Abbe number.", "Sunlight (AM1.5G) offers 63.7 mA/cm² above the band gap of 0.57 eV, of which a film 500 nm thick on a mirror, with no reflection at its front, absorbs 62.4. With only the radiative loss of a perfect absorber with that gap, a film's efficiency would be 17.5%.", "The onsets share the error of HSE06's gap. In our tests on 27 semiconductors to which it gave under 1 eV, HSE06 missed the measured gap by 0.2 eV on average.", "The remaining notes are on the crystal's structure and ground state.", "In r²SCAN+rVV10, a gap as narrow as this crystal's is often half the real one, or less."]}, "run_times": {"this_property": ["HSE06 single point with band energies (11 atoms, 64 k-points, bands at 8 k-points): 37 s on 16 vCPUs (AMD EPYC).", "r²SCAN+rVV10 single point with independent-particle optics, 2 runs (11 atoms, 169 k-points): 36 s (1 k-point for the optics, 15 empty bands) and 6.5 min (47 empty bands) on 4 vCPUs (AMD EPYC).", "Together these used 38 vCPU-minutes."]}}